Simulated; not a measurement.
{"material": "GaN with Ti on 12.5% of the cation sites and compensating vacancies on 4.17% of the cation sites, stress-free", "series": ["Wurtzites with 6 Ti on cation sites and 2 cation vacancies, in a cell of 48 formula units, stress-free: the host changes", "GaN with 6 X on cation sites and 2 cation vacancies, in a cell of 48 formula units, stress-free: the element X changes", "GaN with 3n Ti on cation sites and n cation vacancies, in a cell of 48 formula units, stress-free: the number n changes"], "method": "Plane-wave PAW DFT in our DFT code, with static nuclei, in a neutral periodic cell of 48 formula units, Ga40Ti6N48. Structures were searched with the learned potential PET-MAD, which also proposed the steps, and relaxed on r²SCAN+rVV10's forces at the k-point (¼, ¼, ¼). Values in r²SCAN, PBEsol and LDA are each relaxed again in that functional, on its own lattice, and HSE06's are single points on the r²SCAN+rVV10 structures. Energies, gaps and charges are taken on four k-points that include Γ, after a search for lower electronic states, which also tries spin in the main method, and in the others if the gap is narrow. A gap is between the last filled and the first empty level there, a defect's included. The smooth cutoff is centred at 570 eV, or 510 eV in HSE06. The cell's size and c/a are free, and it keeps its hexagonal shape. The cations are in one fixed quasi-random arrangement. Coordinations are Hoppe's effective ones, with their weighted bond lengths. The dopants' and vacancies' sites aren't searched again in the reversed state, so it can differ in energy. Uniform reversal is a climbing elastic band on which the columns of atoms along c are held in step. The atoms are otherwise free. A barrier is its top over the starting state. That top wasn't tested for a second unstable direction, so a lower way may lie beside it. The polarisation is half the charge that a reversal moves along c, by Berry phases. Those phases, and the images' and the reversed state's energies, are at (¼, ¼, ¼). The steepest slope is the field along c at which the band's own path would run downhill throughout. Nothing is relaxed in a field, so it only estimates the intrinsic coercive field. Real films switch by nuclei and moving walls, at lower fields. The free path holds no atoms, and its barrier depends on the cell's size. It was searched with PET-MAD, on which its way between the saddles rests. The other methods have only the saddle that is highest in the main one.", "known_errors": ["The checks against measurements give mean differences, for r²SCAN+rVV10 unless another method is named. Our marks were set beforehand. A value's is in brackets, and changes between compositions or stresses have to be within 50% of their size, with 80% going the right way.", "The polarisation, against the remanent one of AlScN, AlBN, AlYN, AlGdN, GaScN and ZnMgO films: 7% off on 15 values (mark 10%); the changes are 37% off; 6 of 6 go the right way. This met our marks.", "The steepest slope of a uniform reversal's energy against its polarisation, in stress-free cells, against alloy films' coercive fields: 4.0 times as large on 9 values (mark 50%). This missed our marks. In clamped AlScN it's 6 times. Films switch by nuclei and moving walls.", "That slope's relative changes, against those of coercive fields: the changes are 39% off; 12 of 14 go the right way. This met our marks.", "Barriers have no measured values. Other dopants weren't checked, nor the effects of vacancies.", "VASP's r²SCAN+rVV10 differs by 1% on 6 barriers (of 228 meV per formula unit on average).", "In undoped crystals, on 24 barriers (of 409 meV per formula unit on average), the differences from the RPA are 3% for r²SCAN+rVV10, 4% for r²SCAN, 8% for PBEsol, 4% for LDA and 2% for HSE06.", "The free path is searched twice, the second time harder, and the lower sound one is kept. ", "Our DFT code warns that the Berry phases' mesh is coarse, but 2×2×4 k-points changed 7 polarisations by 0.2% at most.", "Another quasi-random arrangement of the dopants changed 12 uniform barriers by 4% on average, and 19 meV per formula unit at most."], "starting_state": {"r²SCAN+rVV10": {"a_A": 3.196, "c_A": 5.166, "c_over_a": 1.616, "mean_u": 0.3784, "least_and_most_buckling_of_a_column_A": [0.49, 0.7], "volume_per_cation_site_A3": 22.85, "by_element": {"Ga": {"coordination": 4.0, "bond_A": 1.944, "bader_charge_e": 1.67}, "Ti": {"coordination": 3.8, "bond_A": 1.908, "bader_charge_e": 2.03}, "N": {"coordination": 3.8, "bond_A": 1.939, "bader_charge_e": -1.65}}}, "gap_eV": {"r²SCAN+rVV10": 1.91, "HSE06": 2.79}}, "uniform_reversal": {"by the layered hexagonal structure": {"motion": "Each buckled layer flattens, and buckles the other way.", "barrier_meV_per_formula_unit": {"r²SCAN+rVV10": 334.6, "r²SCAN": 343.9, "PBEsol": 316.3, "LDA": 324.4, "HSE06": 343.5}, "polarisation_uC_per_cm2": {"r²SCAN+rVV10": 131.6, "r²SCAN": 131.1, "PBEsol": 131.4, "LDA": 133.9}, "steepest_slope_as_a_field_there_and_back_MV_per_cm": {"r²SCAN+rVV10": [30.2, 27.6], "r²SCAN": [31.2, 28.3], "PBEsol": [28.9, 26.0], "LDA": [29.4, 26.4]}, "reversed_state's_energy_meV_per_formula_unit": {"r²SCAN+rVV10": 21.1, "r²SCAN": 21.6, "PBEsol": 20.8, "LDA": 21.5}, "r²SCAN+rVV10": {"anions'_mean_travel_against_the_cations_A": 1.256, "effective_charge_of_an_anion_over_that_travel_e": -2.99, "images": {"charge_switched_uC_per_cm2": [0.0, 6.1, 16.1, 32.5, 58.6, 93.3, 132.9, 168.5, 201.4, 227.7, 245.3, 256.4, 263.3], "energy_meV_per_formula_unit": [0.0, 15.8, 58.5, 125.2, 212.6, 297.8, 334.7, 304.6, 229.2, 146.0, 79.6, 36.6, 21.1], "largest_force_left_eV_per_A": 0.06}}, "top": {"r²SCAN+rVV10": {"a_A": 3.323, "c_A": 4.609, "c_over_a": 1.387, "mean_u": 0.5008, "least_and_most_buckling_of_a_column_A": [-0.02, 0.01], "volume_per_cation_site_A3": 22.04, "by_element": {"Ga": {"coordination": 3.7, "bond_A": 1.952, "bader_charge_e": 1.71}, "Ti": {"coordination": 4.1, "bond_A": 1.955, "bader_charge_e": 2.06}, "N": {"coordination": 3.7, "bond_A": 1.954, "bader_charge_e": -1.68}}}, "gap_eV": {"r²SCAN+rVV10": 1.8, "HSE06": 2.69}}}}, "lowest_free_path_found": {"search": "PET-MAD relaxed 10 paths, towards 1 reversed state. The one that was kept, by its r²SCAN+rVV10 top, began as the route by the layered hexagonal structure, taken as a moving front. It has 19 high summits in PET-MAD, of which r²SCAN+rVV10 refined 1.", "barrier_meV_per_formula_unit": {"r²SCAN+rVV10": 106.2, "r²SCAN": 102.0, "PBEsol": 100.2, "LDA": 106.6, "HSE06": 99.5}, "r²SCAN+rVV10": {"barrier_eV_per_cell": 5.1, "barrier_over_the_lowest_uniform_one": 0.32, "columns_at_the_top": {"under a fifth of the way": 7, "on their way": 1, "over four fifths of the way": 16}}, "top": {"r²SCAN+rVV10": {"a_A": 3.212, "c_A": 5.204, "c_over_a": 1.62, "mean_u": 0.544, "least_and_most_buckling_of_a_column_A": [-0.7, 0.72], "volume_per_cation_site_A3": 23.26, "by_element": {"Ga": {"coordination": 3.9, "bond_A": 1.94, "bader_charge_e": 1.67}, "Ti": {"coordination": 3.8, "bond_A": 1.911, "bader_charge_e": 2.04}, "N": {"coordination": 3.8, "bond_A": 1.936, "bader_charge_e": -1.65}}}, "gap_eV": {"r²SCAN+rVV10": 1.77, "HSE06": 2.66}}}, "changes": {"from": "GaN, stress-free", "the barrier to uniform reversal by the layered hexagonal structure, in meV per formula unit": {"r²SCAN+rVV10": -155.6, "r²SCAN": -151.5, "PBEsol": -151.8, "LDA": -162.6, "HSE06": -146.2, "methods_agree_on_the_sign": "yes"}, "the barrier on the lowest free path found, in meV per formula unit": {"r²SCAN+rVV10": -20.0, "r²SCAN": -18.0, "PBEsol": -18.3, "LDA": -20.0, "HSE06": -16.9, "methods_agree_on_the_sign": "yes"}, "the polarisation that reverses by the layered hexagonal structure, in μC/cm²": {"r²SCAN+rVV10": -2.6, "r²SCAN": -2.4, "PBEsol": -2.3, "LDA": -2.7, "methods_agree_on_the_sign": "yes"}}, "r²SCAN+rVV10_structure_at_the_top_by_the_layered_hexagonal_structure": {"cell_A": [[9.969, 0.0, 0.0], [0.0, 11.511, 0.0], [0.0, 0.0, 9.218]], "fractional_positions": {"Ga": "0.0044 0.9974 0.9687; 0.1653 0.2507 0.9690; 0.0000 0.1644 0.2156; 0.1655 0.4182 0.2128; 0.9970 0.0022 0.4672; 0.1626 0.2506 0.4682; 0.9990 0.1656 0.7208; 0.1616 0.4162 0.7248; 0.9941 0.5050 0.9651; 0.1660 0.7493 0.9656; 0.0101 0.6712 0.2489; 0.1674 0.9113 0.2393; 0.9960 0.4985 0.4711; 0.0069 0.6700 0.6873; 0.1657 0.9136 0.6969; 0.3296 0.9973 0.9678; 0.5009 0.2535 0.9733; 0.3323 0.1677 0.2128; 0.5039 0.4193 0.2402; 0.5006 0.2455 0.4665; 0.3330 0.1663 0.7254; 0.3362 0.5022 0.9717; 0.5018 0.7449 0.9686; 0.3272 0.6714 0.2391; 0.4985 0.9169 0.2125; 0.5010 0.7546 0.4703; 0.5027 0.9182 0.7252; 0.6685 0.9986 0.9710; 0.8336 0.2550 0.9656; 0.6666 0.1649 0.2152; 0.6688 0.9979 0.4663; 0.8323 0.2458 0.4712; 0.6688 0.1645 0.7227; 0.8283 0.4194 0.6933; 0.6673 0.5017 0.9691; 0.8353 0.7442 0.9643; 0.8358 0.9146 0.2135; 0.8347 0.7527 0.4713; 0.6701 0.6624 0.6918; 0.8348 0.9146 0.7224", "Ti": "0.3325 0.0036 0.4697; 0.5042 0.4162 0.6993; 0.3297 0.4983 0.4673; 0.3317 0.6716 0.6997; 0.8319 0.4168 0.2450; 0.6681 0.6653 0.2471", "N": "0.0025 0.9984 0.2195; 0.1665 0.2512 0.2165; 0.9988 0.1671 0.4677; 0.1629 0.4155 0.4690; 0.9998 0.9995 0.7177; 0.1664 0.2497 0.7219; 0.9985 0.1665 0.9700; 0.1673 0.4198 0.9690; 0.9998 0.5008 0.2224; 0.1697 0.7509 0.2000; 0.9926 0.6622 0.4682; 0.1676 0.9303 0.4707; 0.9974 0.5001 0.7139; 0.1695 0.7510 0.7331; 0.0000 0.6665 0.9686; 0.1685 0.9176 0.9660; 0.3338 0.0019 0.2295; 0.4996 0.2521 0.2228; 0.3300 0.1694 0.4707; 0.4883 0.4097 0.4826; 0.3355 0.0003 0.7092; 0.5021 0.2483 0.7183; 0.3348 0.1657 0.9686; 0.4973 0.4173 0.9611; 0.3343 0.5018 0.2339; 0.4968 0.7498 0.2236; 0.3419 0.6627 0.4838; 0.5013 0.9192 0.4690; 0.3308 0.4992 0.7052; 0.5037 0.7520 0.7156; 0.3365 0.6641 0.9578; 0.4980 0.9150 0.9700; 0.6664 0.9981 0.2143; 0.8327 0.2488 0.2182; 0.6660 0.1633 0.4682; 0.8351 0.4093 0.4590; 0.6690 0.9992 0.7240; 0.8327 0.2516 0.7187; 0.6665 0.1676 0.9709; 0.8333 0.4179 0.9771; 0.6654 0.4998 0.2106; 0.8348 0.7474 0.2214; 0.6659 0.6746 0.4607; 0.8339 0.9185 0.4657; 0.6656 0.4998 0.7299; 0.8346 0.7488 0.7140; 0.6672 0.6678 0.9756; 0.8354 0.9141 0.9714"}}, "run_times": ["one route's r²SCAN+rVV10 relaxations and elastic bands in our DFT code, with starts and steps from PET-MAD (94 atoms): 705 s on 8 vCPUs (AMD EPYC).", "a search for paths with PET-MAD, and its r²SCAN+rVV10 saddles in our DFT code, 2 runs (94 atoms): 4,094 to 5,411 s each on 16 vCPUs (AMD EPYC).", "r²SCAN+rVV10 single points in our DFT code, with a search for lower electronic states and Bader charges (94 atoms): 695 s on 16 vCPUs (AMD EPYC).", "the phases, bands and saddle relaxed again in r²SCAN, in our DFT code, with steps from PET-MAD (94 atoms): 755 s on 8 vCPUs (AMD EPYC).", "r²SCAN single points in our DFT code, with a search for lower electronic states (94 atoms): 287 s on 16 vCPUs (AMD EPYC).", "the phases, bands and saddle relaxed again in PBEsol, in our DFT code, with steps from PET-MAD (94 atoms): 571 s on 8 vCPUs (AMD EPYC).", "PBEsol single points in our DFT code, with a search for lower electronic states (94 atoms): 49 s on 16 vCPUs (AMD EPYC).", "the phases, bands and saddle relaxed again in LDA, in our DFT code, with steps from PET-MAD (94 atoms): 517 s on 8 vCPUs (AMD EPYC).", "LDA single points in our DFT code, with a search for lower electronic states (94 atoms): 58 s on 16 vCPUs (AMD EPYC).", "HSE06 single points in our DFT code, with a search for lower electronic states (94 atoms): 54 s on one H200.", "r²SCAN+rVV10 single points in our DFT code, with a search for lower electronic states and Berry phases (94 atoms): 349 s on 16 vCPUs (AMD EPYC).", "r²SCAN single points in our DFT code, with a search for lower electronic states and Berry phases (94 atoms): 415 s on 16 vCPUs (AMD EPYC).", "PBEsol single points in our DFT code, with a search for lower electronic states and Berry phases (94 atoms): 112 s on 16 vCPUs (AMD EPYC).", "LDA single points in our DFT code, with a search for lower electronic states and Berry phases (94 atoms): 125 s on 16 vCPUs (AMD EPYC)."]}